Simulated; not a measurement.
{"material": "ZrVSi on 4H-SiC(000-1)", "family": "contacts to silicon carbide", "design": {"semiconductor": "4H-SiC", "face": "(000-1)", "contact": "ZrVSi"}, "name": "ZrVSi on 4H-SiC(000-1)", "semiconductor": "4H-SiC", "semiconductor_face": "(000-1)", "contact": "ZrVSi", "contact_structure": "relaxed from COD 9008332", "contact_space_group": "P4/nmm", "spin": "none, so any magnetic order is left out", "terminating_element": null, "segregated_element": null, "method": "Periodic cells of alternating semiconductor and contact, each with two interfaces and its own orientation of the contact, which takes the strain. The learned potential PET-MAD chose each cell's endings and arrangement. Our DFT code then relaxed all but the semiconductor's middle in r²SCAN (PAW, 480 eV). A barrier joins r²SCAN's Fermi level to the bulk's HSE06 band edges through the electrostatic potential in that middle, with spin–orbit coupling in the valence edge. It is the named face's, and the interface energy is the mean of that face's and the opposite one's. The interface energy is against the bulk semiconductor and the strained contact, whose strain energy is the learned potential's, at the chemical potentials given, which are in the middle of any range that is left free, and against the pure element for any added atoms. That with no reservoir has each cell at the potentials that favour it least, of those that the two crystals allow. A relaxation has settled once its forces are under 0.12 eV/Å and the next step promises under 0.03 eV, or once they are under 0.35 eV/Å and two steps have gained under 0.03 eV.", "check_against_measurements": {"summary": "This method failed its comparison with measurements on such contacts. Against 8 published barriers of cleanly laid or reacted contacts on bare 6H-SiC, it was 0.39 eV off (root mean square), and 0.18 eV too high on average. Seven more, on oxygen-covered 3C-SiC, were 0.71 eV too low. Over all 15, the difference between two contacts was 0.51 eV off, which is worse than the 0.41 eV of predicting none, and had the right sign in only 12 of 23 pairs that differ by 0.2 eV or more. Most compounds, and interface energies, are unchecked. The calculated gaps are 0.11 to 0.14 eV under the measured ones in Hara's thesis (Kyoto University). So these values are this method's, and aren't known to be a real contact's.", "properties": {}}, "notes": ["with one cell, the barrier is that of the arrangement found, and another search could give a different one", "on this polar face the barrier is rough, as the potential's slope in the semiconductor's middle is followed in a straight line to the face", "every interface is clean and at 0 K; the search lets the outer 3 to 4 Å of each crystal mix, which for a reactive metal can take up most or all of the contact, as that may be only 11 Å thick", "the search is short and can miss the lowest arrangement, and the barriers have no image lowering or band bending", "the k-mesh is shifted to leave out the zone's centre, so states at a band's very edge aren't sampled; a negative barrier means that the Fermi level lies in the band, and its size is rough", "VASP supplied the band edges' small steps from the k-mesh to the true extrema, and the spin–orbit shift", "the search could add or remove outer atoms, so the element that meets the contact needn't be the one that usually ends this face"], "electron_barrier_eV": 2.04, "hole_barrier_eV": 1.1, "hse06_band_gap_eV": 3.14, "interface_energy_J_per_m2": 1.78, "interface_energy_with_no_reservoir_J_per_m2": 2.53, "values_are": "means over the cells", "cells_without_a_result": 0, "barrier_standard_error_eV": 0.27, "barrier_standard_error_is": "from the 0.27 eV by which such a contact's cells usually scatter", "chemical_potentials_against_the_elements_eV": {"Si": -0.36, "C": -0.36, "Zr": -1.04, "V": -1.04}, "cells": [{"contact_face": "(001)", "contact_strains_percent": [2.4, -1.5], "area_angstrom2": 41.0, "formula": "C46Si59V12Zr15", "electron_barrier_eV": 2.04, "hole_barrier_eV": 1.1, "interface_energy_J_per_m2": 1.78, "rough_electron_barrier_at_the_opposite_face_eV": 1.04, "k_mesh": [6, 4, 1], "largest_force_eV_per_angstrom": 0.069, "relaxation_settled": true, "thickest_mixed_layer_angstrom": 0.0, "contact_atoms": 42, "contact_atoms_over_3.6_angstrom_from_the_semiconductors": 29, "structure_from_the_learned_potential": {"lattice_angstrom": [[4.614, 2.664, 0.0], [-6.152, 5.327, 0.0], [-2.487, 0.936, 39.846]], "species": ["Zr", "Zr", "Zr", "Zr", "Zr", "Zr", "C", "Si", "Si", "Si", "Si", "Si", "Si", "Si", "C", "C", "C", "C", "C", "Si", "Si", "Si", "Si", "Si", "C", "C", "C", "C", "C", "Si", "Si", "Si", "Si", "Si", "C", "C", "C", "C", "C", "Si", "Si", "Si", "Si", "Si", "C", "C", "C", "C", "C", "Si", "Si", "Si", "Si", "Si", "C", "C", "C", "C", "C", "Si", "Si", "Si", "Si", "Si", "C", "C", "C", "C", "C", "Si", "Si", "Si", "Si", "Si", "C", "C", "C", "C", "C", "Si", "Si", "Si", "Si", "Si", "C", "C", "C", "C", "C", "Si", "Si", "Si", "Si", "Si", "C", "C", "C", "C", "C", "Zr", "Zr", "Zr", "Si", "Si", "Si", "V", "V", "V", "V", "V", "V", "Si", "Si", "Si", "Zr", "Zr", "Zr", "Zr", "Zr", "Zr", "Si", "Si", "Si", "V", "V", "V", "V", "V", "V", "Si", "Si", "Si"], "cartesian_positions_angstrom": [[-2.386, 3.366, -15.079], [-1.358, 6.92, -15.079], [1.195, 2.474, -15.006], [0.007, 4.462, -12.971], [-3.827, 5.779, -12.967], [3.424, 3.758, -12.858], [1.322, 2.546, -12.536], [-1.345, 6.75, -12.439], [-2.524, 3.461, -12.437], [1.471, 2.629, -10.618], [-1.51, 7.936, -10.364], [-1.573, 2.718, -10.365], [-0.004, 5.395, -10.349], [-3.022, 5.293, -10.348], [3.048, 3.537, -9.947], [-4.6, 6.224, -9.833], [0.012, 3.563, -9.831], [-3.085, 3.558, -9.646], [-1.538, 6.207, -9.646], [3.063, 3.546, -7.941], [-4.606, 6.222, -7.902], [0.007, 3.558, -7.902], [-3.073, 3.557, -7.801], [-1.533, 6.218, -7.801], [-0.011, 1.771, -7.309], [3.063, 1.792, -7.264], [1.544, 4.423, -7.264], [-4.611, 4.462, -7.225], [-1.52, 4.433, -7.225], [-0.004, 1.775, -5.374], [-4.613, 4.452, -5.338], [-3.083, 7.114, -5.356], [1.542, 4.43, -5.356], [-1.528, 4.436, -5.337], [1.534, 0.898, -4.726], [-3.076, 3.548, -4.725], [-1.542, 6.219, -4.725], [3.08, 3.555, -4.728], [0.006, 3.545, -4.726], [1.538, 0.888, -2.832], [-3.076, 3.552, -2.832], [-1.538, 6.215, -2.832], [3.076, 3.552, -2.832], [0.0, 3.552, -2.832], [-3.076, 5.327, -2.209], [-1.538, 2.664, -2.209], [0.0, 5.327, -2.209], [0.0, 0.0, -2.209], [1.538, 2.664, -2.209], [-3.076, 5.327, -0.315], [-1.538, 2.664, -0.315], [0.0, 5.327, -0.315], [0.0, 0.0, -0.315], [1.538, 2.664, -0.315], [1.538, 0.888, 0.315], [-3.076, 3.552, 0.315], [-1.538, 6.215, 0.315], [3.076, 3.552, 0.315], [0.0, 3.552, 0.315], [1.538, 0.888, 2.203], [-3.076, 3.552, 2.203], [-1.538, 6.215, 2.203], [3.076, 3.552, 2.203], [0.0, 3.552, 2.203], [0.0, 1.776, 2.826], [-4.614, 4.44, 2.826], [-3.076, 7.103, 2.826], [1.538, 4.44, 2.826], [-1.538, 4.44, 2.826], [-0.004, 1.777, 4.724], [-4.613, 4.44, 4.723], [-3.076, 7.106, 4.726], [1.538, 4.435, 4.724], [-1.535, 4.438, 4.726], [1.533, 0.891, 5.347], [-3.075, 3.545, 5.347], [-1.536, 6.216, 5.353], [3.075, 3.554, 5.362], [0.002, 3.549, 5.361], [-3.074, 3.534, 7.236], [1.525, 0.896, 7.236], [-1.541, 6.212, 7.245], [0.01, 3.543, 7.262], [3.075, 3.561, 7.263], [-3.098, 5.312, 7.807], [0.0, 5.32, 7.864], [-0.004, 0.0, 7.865], [-1.532, 2.677, 7.884], [1.554, 2.658, 7.885], [-3.146, 5.285, 9.674], [-0.053, 5.332, 9.774], [-1.557, 7.939, 9.778], [-1.51, 2.715, 9.818], [1.598, 2.66, 9.819], [-1.627, 6.16, 10.323], [-3.104, 3.563, 10.429], [3.107, 3.616, 10.437], [-4.615, 6.185, 10.431], [0.072, 3.542, 10.439], [0.041, 1.325, 12.261], [1.155, 4.715, 12.262], [-2.697, 5.558, 12.315], [-4.946, 4.258, 13.303], [-1.277, 3.447, 13.344], [2.339, 2.517, 13.346], [-4.401, 6.05, 15.014], [-3.128, 3.834, 15.014], [-2.076, 7.394, 15.026], [-1.761, 1.662, 15.021], [0.547, 2.99, 15.019], [-0.8, 5.174, 15.027], [-2.599, 5.612, 16.788], [1.028, 4.744, 16.791], [0.003, 1.198, 16.791], [-1.284, 3.415, 17.601], [2.308, 2.526, 17.601], [-4.9, 4.285, 17.601], [-2.578, 5.627, 19.663], [1.017, 4.742, 19.662], [-0.004, 1.193, 19.663], [-1.292, 3.409, 20.472], [2.301, 2.525, 20.471], [-4.882, 4.294, 20.472], [-3.094, 3.843, 22.247], [0.501, 2.976, 22.245], [-2.058, 7.409, 22.242], [-0.777, 5.178, 22.247], [-1.812, 1.639, 22.248], [-4.364, 6.076, 22.24], [-2.562, 5.621, 24.026], [1.012, 4.739, 24.054], [-0.008, 1.204, 24.025]]}, "structure_relaxed_in_r2scan": {"lattice_angstrom": [[4.614, 2.664, 0.0], [-6.152, 5.327, 0.0], [-2.522, 0.909, 39.845]], "species": ["Zr", "Zr", "Zr", "Zr", "Zr", "Zr", "C", "Si", "Si", "Si", "Si", "Si", "Si", "Si", "C", "C", "C", "C", "C", "Si", "Si", "Si", "Si", "Si", "C", "C", "C", "C", "C", "Si", "Si", "Si", "Si", "Si", "C", "C", "C", "C", "C", "Si", "Si", "Si", "Si", "Si", "C", "C", "C", "C", "C", "Si", "Si", "Si", "Si", "Si", "C", "C", "C", "C", "C", "Si", "Si", "Si", "Si", "Si", "C", "C", "C", "C", "C", "Si", "Si", "Si", "Si", "Si", "C", "C", "C", "C", "C", "Si", "Si", "Si", "Si", "Si", "C", "C", "C", "C", "C", "Si", "Si", "Si", "Si", "Si", "C", "C", "C", "C", "C", "Zr", "Zr", "Zr", "Si", "Si", "Si", "V", "V", "V", "V", "V", "V", "Si", "Si", "Si", "Zr", "Zr", "Zr", "Zr", "Zr", "Zr", "Si", "Si", "Si", "V", "V", "V", "V", "V", "V", "Si", "Si", "Si"], "cartesian_positions_angstrom": [[-2.362, 3.385, -15.084], [-1.326, 6.94, -15.092], [1.237, 2.501, -14.995], [0.014, 4.471, -12.985], [-3.816, 5.792, -12.972], [3.42, 3.759, -12.891], [1.29, 2.527, -12.531], [-1.36, 6.802, -12.464], [-2.489, 3.424, -12.455], [1.464, 2.623, -10.615], [-1.508, 7.924, -10.367], [-1.581, 2.725, -10.366], [-0.002, 5.386, -10.372], [-3.025, 5.293, -10.372], [3.048, 3.536, -9.943], [-4.608, 6.22, -9.82], [0.007, 3.553, -9.816], [-3.094, 3.561, -9.653], [-1.538, 6.194, -9.655], [3.064, 3.545, -7.936], [-4.608, 6.22, -7.902], [0.007, 3.554, -7.9], [-3.079, 3.558, -7.81], [-1.534, 6.209, -7.811], [-0.01, 1.769, -7.3], [3.067, 1.787, -7.263], [1.543, 4.426, -7.261], [-4.615, 4.458, -7.224], [-1.523, 4.43, -7.224], [-0.006, 1.772, -5.372], [-4.614, 4.45, -5.339], [-3.083, 7.111, -5.356], [1.541, 4.429, -5.356], [-1.53, 4.434, -5.339], [1.534, 0.896, -4.727], [-3.076, 3.547, -4.726], [-1.542, 6.218, -4.726], [3.078, 3.553, -4.728], [0.005, 3.544, -4.727], [1.538, 0.888, -2.832], [-3.076, 3.552, -2.832], [-1.538, 6.215, -2.832], [3.076, 3.552, -2.832], [0.0, 3.552, -2.832], [-3.076, 5.327, -2.209], [-1.538, 2.664, -2.209], [0.0, 5.327, -2.209], [0.0, 0.0, -2.209], [1.538, 2.664, -2.209], [-3.076, 5.327, -0.315], [-1.538, 2.664, -0.315], [0.0, 5.327, -0.315], [0.0, 0.0, -0.315], [1.538, 2.664, -0.315], [1.538, 0.888, 0.315], [-3.076, 3.552, 0.315], [-1.538, 6.215, 0.315], [3.076, 3.552, 0.315], [0.0, 3.552, 0.315], [1.538, 0.888, 2.203], [-3.076, 3.552, 2.203], [-1.538, 6.215, 2.203], [3.076, 3.552, 2.203], [0.0, 3.552, 2.203], [0.0, 1.776, 2.826], [-4.614, 4.44, 2.826], [-3.076, 7.103, 2.826], [1.538, 4.44, 2.826], [-1.538, 4.44, 2.826], [-0.001, 1.78, 4.724], [-4.611, 4.442, 4.724], [-3.075, 7.109, 4.726], [1.54, 4.438, 4.724], [-1.534, 4.439, 4.727], [1.536, 0.894, 5.346], [-3.073, 3.548, 5.346], [-1.535, 6.218, 5.351], [3.078, 3.557, 5.359], [0.005, 3.552, 5.359], [-3.069, 3.543, 7.234], [1.532, 0.902, 7.234], [-1.537, 6.218, 7.242], [0.012, 3.55, 7.261], [3.079, 3.566, 7.261], [-3.093, 5.32, 7.811], [0.007, 5.328, 7.863], [0.002, 0.008, 7.863], [-1.529, 2.683, 7.886], [1.557, 2.666, 7.886], [-3.127, 5.302, 9.674], [-0.043, 5.351, 9.766], [-1.543, 7.948, 9.767], [-1.512, 2.712, 9.814], [1.589, 2.667, 9.814], [-1.612, 6.177, 10.325], [-3.094, 3.576, 10.435], [3.106, 3.612, 10.437], [-4.606, 6.193, 10.436], [0.064, 3.554, 10.436], [0.026, 1.284, 12.248], [1.127, 4.716, 12.243], [-2.718, 5.535, 12.298], [-4.959, 4.247, 13.311], [-1.278, 3.431, 13.333], [2.33, 2.508, 13.336], [-4.404, 6.044, 15.024], [-3.125, 3.83, 15.014], [-2.085, 7.38, 15.035], [-1.768, 1.646, 15.021], [0.537, 2.978, 15.015], [-0.81, 5.166, 15.032], [-2.603, 5.608, 16.783], [1.018, 4.735, 16.776], [-0.007, 1.186, 16.783], [-1.29, 3.406, 17.588], [2.299, 2.518, 17.591], [-4.903, 4.278, 17.589], [-2.586, 5.619, 19.645], [1.007, 4.73, 19.638], [-0.01, 1.182, 19.645], [-1.3, 3.401, 20.465], [2.293, 2.517, 20.473], [-4.889, 4.283, 20.474], [-3.086, 3.837, 22.24], [0.494, 2.974, 22.234], [-2.067, 7.394, 22.234], [-0.778, 5.167, 22.241], [-1.808, 1.638, 22.243], [-4.375, 6.064, 22.232], [-2.572, 5.612, 23.995], [1.014, 4.737, 24.026], [-0.012, 1.198, 23.992]]}}], "notes_on_the_results": {"notes": ["the search could add or remove atoms at the chemical potentials given, as if from a reservoir, and the interface energy includes what that gained; had the two crystals been their only source, with pure elements left over, the same cells would give 2.53 J/m², or less if those elements reacted in turn"]}, "run_times": ["structure search with the learned potential PET-MAD (132 atoms): 1,241 s on 16 vCPUs (AMD EPYC).", "r²SCAN relaxation in our DFT code (132 atoms): 157 s on 16 vCPUs (Intel Xeon).", "r²SCAN single point in our DFT code (132 atoms): 368 s on 16 vCPUs (AMD EPYC)."]}